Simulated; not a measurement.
{"series": "Loss of Me from SnMeₙ(NMe2)₄₋ₙ as a radical, in the gas", "what_changes": "the number of Me ligands, n", "about": "These values are gathered from the members' own records, and the series may have further members that aren't given here. A pair of members is compared in the methods that have both. The methods disagree on it if two put it in opposite orders, each by more than any stated margin, and it's otherwise too close to tell if one is within that margin. Signs are counted likewise. A percentage is null where the mean size is within the margin. Agreement between methods doesn't show that they're right.", "quantities": [{"quantity": "the reaction's enthalpy at 298 K, in kJ/mol", "methods_and_checks": ["Single points, in Gaussian bases, on PBE0-D3(BJ) structures, with shared vibrational and spin–orbit terms. CCSD(T) is in a triple-zeta basis, with MP2's correction to quadruple zeta. A member may never have been made. The check that follows covers only the members that are marked as within it. On 36 measured main-group bond enthalpies (nearly all to H, halogens or alkyls, and none of them to Ga or In), ωB97M-V is off by a mean of 10 kJ/mol (3.1%), and passes the marks that were set beforehand."], "members": [{"member": "SnMe(NMe2)3", "note": "It's within the check.", "ωB97M-V": 269.1, "PBE0-D3(BJ)": 246.9, "r²SCAN-D4": 211.7, "ωB97M(2)": 269.5, "CCSD(T)": 264.4}, {"member": "SnMe2(NMe2)2", "note": "It's within the check.", "ωB97M-V": 276.1, "PBE0-D3(BJ)": 258.6, "r²SCAN-D4": 229.0, "ωB97M(2)": 278.7, "CCSD(T)": 274.2}, {"member": "SnMe3(NMe2)", "note": "It's within the check.", "ωB97M-V": 278.5, "PBE0-D3(BJ)": 264.9, "r²SCAN-D4": 240.7, "ωB97M(2)": 282.4, "CCSD(T)": 278.2}, {"member": "SnMe4", "note": "It's within the check.", "ωB97M-V": 294.4, "PBE0-D3(BJ)": 284.9, "r²SCAN-D4": 266.1, "ωB97M(2)": 298.9, "CCSD(T)": 294.6}], "agreement": {"margin": 4.0, "all methods": {"on_each_member's_sign": {"agree": 4, "disagree": 0}, "on_each_pair's_order": {"agree": 5, "disagree": 0, "too_close_to_tell": 1}}, "PBE0-D3(BJ) against ωB97M-V": {"on_each_member's_sign": {"agree": 4, "disagree": 0}, "on_each_pair's_order": {"agree": 5, "disagree": 0, "too_close_to_tell": 1}, "mean_difference": -15.7, "mean_absolute_difference_as_percent_of_the_mean_size": 5.6, "mean_absolute_difference_in_changes_between_members_as_percent_of_their_mean_size": 53.6}, "r²SCAN-D4 against ωB97M-V": {"on_each_member's_sign": {"agree": 4, "disagree": 0}, "on_each_pair's_order": {"agree": 5, "disagree": 0, "too_close_to_tell": 1}, "mean_difference": -42.7, "mean_absolute_difference_as_percent_of_the_mean_size": 15.3, "mean_absolute_difference_in_changes_between_members_as_percent_of_their_mean_size": 123.4}, "ωB97M(2) against ωB97M-V": {"on_each_member's_sign": {"agree": 4, "disagree": 0}, "on_each_pair's_order": {"agree": 5, "disagree": 0, "too_close_to_tell": 1}, "mean_difference": 2.85, "mean_absolute_difference_as_percent_of_the_mean_size": 1.0, "mean_absolute_difference_in_changes_between_members_as_percent_of_their_mean_size": 17.4}, "CCSD(T) against ωB97M-V": {"on_each_member's_sign": {"agree": 4, "disagree": 0}, "on_each_pair's_order": {"agree": 5, "disagree": 0, "too_close_to_tell": 1}, "mean_difference": -1.68, "mean_absolute_difference_as_percent_of_the_mean_size": 0.6, "mean_absolute_difference_in_changes_between_members_as_percent_of_their_mean_size": 20.8}}}, {"quantity": "the length of the bond that breaks, in Å", "methods_and_checks": ["Relaxed in PBE0-D3(BJ), in the DFT code. On 33 measured gas-phase bond lengths, PBE0-D3(BJ) is off by a mean of 0.009 Å (0.5%), and passes the marks that were set beforehand."], "members": [{"member": "SnMe(NMe2)3", "PBE0-D3(BJ)": 2.135}, {"member": "SnMe2(NMe2)2", "PBE0-D3(BJ)": 2.133}, {"member": "SnMe3(NMe2)", "PBE0-D3(BJ)": 2.152}, {"member": "SnMe4", "PBE0-D3(BJ)": 2.149}]}]}